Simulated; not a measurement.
{"formula": "BaRuSbO6", "space_group": "P312", "property": "relaxed structure and formation energy", "method": {"name": "r²SCAN", "program": "dft", "known_error": "On oxides and halides in our tests, it missed measured formation enthalpies by 0.07 eV per atom and volumes by 1% on average. Its competing phases and elements may have used one too. Put on one zero, their energies agreed within 0.13 meV per atom in nine of ten, but about one magnetic run in fifty ended in another state."}, "notes": ["A learned potential took the relaxation's first steps, and DFT finished it. No distortion of lower symmetry was looked for, except any that an order of spins or orbitals brings, so the crystal may be unstable against one.", "The values with spin–orbit coupling rest on a further run, with no atom moved and the spins started along c. All the others leave it out.", "The hull is built from a list of measured and predicted phases of these elements, in the same method. Most of those were relaxed by a learned potential and then loosely by DFT, which in a few left the potential's cell as it was.", "In our tests the cohesive energies of 22 transition metals missed by 0.4 eV per atom on average, and a compound carries its elements' errors in proportion.", "The formation energy is relative to bcc Ba, hcp Ru, rhombohedral Sb and O₂ molecules.", "Our list of phases has no other structure of this formula, so none was compared.", "Its gap is called direct or indirect in the zone of the magnetic cell, which is twice as large as the crystal's primitive cell and folds its bands.", "The magnetic orders were compared without spin–orbit coupling, which is strong on Ru, and can change which is lowest.", "r²SCAN can choose the wrong magnetic order, or give one to a crystal that really has none."], "caution": "Some of these results are doubtful; see the notes after them.", "structure": {"cell": {"a": 5.273, "c": 5.782}, "sites": [["Ba", "1a", 0, 0, 0], ["Ru", "1d", "1/3", "2/3", 0.5], ["Sb", "1f", "2/3", "1/3", 0.5], ["O", "6l", 0.0054, 0.3849, 0.6901]], "relaxed_in": "r²SCAN", "before_relaxation": {"source": "a calculated one from the Alexandria database", "space_group": "P312", "cell": {"a": 5.351, "c": 5.834}, "sites": [["Ba", "1a", 0, 0, 0], ["Ru", "1d", "1/3", "2/3", 0.5], ["Sb", "1f", "2/3", "1/3", 0.5], ["O", "6l", 0.0054, 0.3858, 0.6916]]}}, "values": {"formation_energy_eV_per_atom": -1.844, "energy_above_hull_meV_per_atom": 26, "cohesive_energy_eV_per_atom": 4.95, "band_gap_eV": 1.15, "gap_is_direct": false, "least_direct_gap_eV": 1.23, "density_g_per_cm3": 5.44, "volume_Å3_per_atom": 15.47, "magnetic_order": "antiferromagnetic", "kind_of_order_is_decided_in_this_method": true, "net_moment_μB_per_formula_unit": 0.0, "formation_energy_with_spin_orbit_eV_per_atom": -1.84, "band_gap_with_spin_orbit_eV": 1.14, "dimensions_of_bonding": 3, "is_polar": false, "nearest_neighbours_Å": {"Ru–O": 1.96, "Sb–O": 2.0, "Ba–O": 2.7}, "neighbours": {"Ba": "6 O at 2.70 Å [BaO₆ octahedron, angles 81 to 100°]", "Ru": "6 O at 1.96 Å [RuO₆ octahedron, angles 80 to 98°]", "Sb": "6 O at 2.00 Å [SbO₆ octahedron, angles 78 to 98°]", "O": "1 Ru at 1.96 Å, 1 Sb at 2.00 Å (Ru–O–Sb 101°) and 1 Ba at 2.70 Å"}, "shortest_distances_of_other_pairs_Å": {"Ru–Sb": 3.04}, "lowest_mixture_of_other_formulas": [{"formula": "BaRu2O6", "space_group": "P-31m", "share_of_atoms": 0.5, "formation_energy_eV_per_atom": -1.666, "structure_is_by_analogy": true}, {"formula": "BaSb2O6", "space_group": "P-31m", "share_of_atoms": 0.5, "formation_energy_eV_per_atom": -2.075, "structure_is_from": "the Materials Project"}], "energy_above_that_mixture_meV_per_atom": 26}, "notes_on_the_results": {"notes": ["Through its 6 O, Ba shares corners with 6 Ru and 6 Sb. Through its 6 O, Ru shares edges with 3 Sb, and corners with 6 Ba. Through its 6 O, Sb shares edges with 3 Ru, and corners with 6 Ba.", "A non-collinear magnetic order, of which none was calculated, is likely to be lower.", "Without a U, the gap in r²SCAN of a compound with moments on an open d shell can be several times too narrow."]}, "run_times": {"relaxation_and_ground_state": ["The learned potential PET-MAD, first guess at the structure, which DFT may not use (9 atoms): 9 s on 4 vCPUs (AMD EPYC).", "r²SCAN single point, 9 runs: from 8 s (9 atoms, 96 k-points, light settings) to 35 s (9 atoms, 384 k-points, spin-polarised) on 4 vCPUs (AMD EPYC), summing to 3.1 min.", "r²SCAN single point (18 atoms, 162 k-points, spin-polarised): 24 s on 16 vCPUs (AMD EPYC).", "r²SCAN relaxation, 2 runs (spin-polarised): 11 s (9 atoms, 150 k-points, 5 steps) and 17 s (18 atoms, 36 k-points, 4 steps) on 16 vCPUs (AMD EPYC).", "r²SCAN single point with band energies, 2 runs (18 atoms, 162 k-points, spin-polarised): 38 s (bands at 68 k-points) and 39 s (bands at 10 k-points) on 16 vCPUs.", "r²SCAN single point with band energies (18 atoms, 24 k-points, bands at 12 k-points, spin-polarised): 27 s on 4 vCPUs (AMD EPYC).", "r²SCAN+SOC single point with band energies (18 atoms, 24 k-points, bands at 12 k-points): 53 s on 16 vCPUs (AMD EPYC).", "Together these used 63 vCPU-minutes."]}}